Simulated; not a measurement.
{"formula": "GdCoIn5", "space_group": "P4/mmm", "property": "magnetic ground state among collinear orders", "method": {"name": "r²SCAN", "program": "dft", "known_error": "On compounds whose moments are Gd's in our tests, it told rightly whether a magnet has a net moment or is an antiferromagnet in 74 of 88, and gave a net moment to 14 of the 68 antiferromagnets. Its competing phases and elements may have used one too. Put on one zero, their energies agreed within 0.13 meV per atom in nine of ten, but about one magnetic run in fifty ended in another state."}, "notes": ["The moments are spins alone, and a site's is that within a sphere whose radius is about 0.4 of its atom's shortest bond.", "r²SCAN puts the magnetic metals Cr, Fe and Co too low in energy beside many of their compounds, so one that has been made can seem unstable, most of all where that element is among its competing phases.", "r²SCAN can choose the wrong magnetic order in a metal."], "caution": "Some of these results are doubtful; see the notes after them.", "values": {"magnetic_order": "antiferromagnetic", "kind_of_order_is_decided_in_this_method": true, "net_moment_μB_per_formula_unit": 0.0, "site_moments_μB": {"Gd": [7.18, -7.18], "Co": [0.3, -0.3]}, "list_of_orders": [{"order": "the ground state's order (spins opposed in half of the Co–Co pairs at 4.56 Å, half of the Gd–Gd pairs at 4.56 Å, none at 7.48 Å and none of the Co–Gd pairs at 3.74 Å)", "energy_meV_per_magnetic_atom": -22}, {"order": "spins opposed in half of the Gd–Gd pairs at 4.56 Å and all at 7.48 Å (no moment on Co)", "energy_meV_per_magnetic_atom": -21}, {"order": "spins opposed in all of the Co–Co pairs at 4.56 Å, all of the Gd–Gd pairs at 4.56 Å, none at 7.48 Å and none of the Co–Gd pairs at 3.74 Å (0.7 μB on Co)", "energy_meV_per_magnetic_atom": -17.9}, {"order": "parallel spins", "energy_meV_per_magnetic_atom": 0}]}, "structure": {"cell": {"a": 4.556, "c": 7.48}, "sites": [["Gd", "1a", 0, 0, 0], ["Co", "1b", 0, 0, 0.5], ["In", "1c", 0.5, 0.5, 0], ["In", "4i", 0, 0.5, 0.3084]], "relaxed_in": "r²SCAN", "starting_structure": "a calculated one from the Open Quantum Materials Database"}, "ground_state": {"method": "r²SCAN", "program": "dft", "energy_above_hull_meV_per_atom": 2}, "notes_on_the_results": {"notes": ["By their coarse meshes of k-points, the list's energies can be several meV off.", "Spins are opposed in half of the Gd–Gd pairs at 4.56 Å and in all at 6.44 Å. The spins form alternating (100) layers, 4.6 Å apart.", "This is the lowest state found from six collinear starts. The list's distances and energies, per Gd, are from rougher runs with fewer k-points, on the structure relaxed from parallel spins. With the full k-points, and relaxed only where that promised a gain, this state lies 23 meV per Gd below parallel spins. Relaxing this order promised next to no gain, so its structure is the one to which the parallel start relaxed. The list leaves out further states, from −7.2 up."]}}